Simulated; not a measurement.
{"formula": "Bi2MgVO6", "space_group": "P2_1/c", "property": "refractive index and optical absorption", "method": {"name": "r²SCAN+U by independent particles, moved to HSE06's gap, without excitons, local fields, phonons or spin–orbit coupling", "program": "dft", "known_error": "We have no test on magnets, and in our tests on 54 other crystals with direct gaps over 1.2 eV, it missed the refractive index measured below the gap by 3% on average."}, "notes": ["In a magnet one shift for all transitions is crude, and those within an ion's own shell, which colour many such crystals, are missing. If p, d or f levels of Bi form a band edge, spin–orbit coupling mixes them, which can brighten a weak or forbidden transition, though not one that parity forbids, and can shrink the spread between polarisations.", "The onsets share the error of HSE06's gap. In our tests on seven magnetic oxides of Ti or V, HSE06's gap was 0.9 to 2.2 eV wider than the measured one.", "Coordinates of k are in the reciprocal axes of the conventional cell.", "The remaining notes are on the crystal's structure and ground state.", "r²SCAN+U can choose the wrong magnetic order, or give one to a crystal that really has none.", "A U can give moments to a compound with one d electron that really has none, as it does the metal SrVO₃, and VO₂, whose ions really pair."], "values": {"refractive_index_at_long_wavelengths": 2.43, "electronic_permittivity": 5.9, "refractive_index_at_589_nm": 2.56, "refractive_index_at_589_nm_by_polarisation": {"at 59° from c": 2.47, "at 25° from a": 2.59, "along b": 2.61}, "birefringence_at_long_wavelengths": 0.11, "birefringence_at_589_nm": 0.135, "abbe_number": null, "onset_of_direct_absorption_at_1_per_μm_eV": 2.75, "onset_above_band_gap_eV": 0.23, "onset_of_direct_absorption_at_10_per_μm_eV": 2.96, "direct_absorption_at_589_nm_per_μm": 0, "efficiency_of_an_ideal_solar_cell_0.5_μm_thick_by_direct_absorption_percent": 6.6}, "structure": {"cell": {"a": 5.38, "b": 5.692, "c": 9.525, "beta": 124}, "sites": [["Bi", "4e", 0.225, 0.061, 0.7284], ["Mg", "2a", 0, 0, 0], ["V", "2d", 0.5, 0, 0.5], ["O", "4e", 0.1677, 0.0341, 0.2545], ["O", "4e", 0.2087, 0.6832, 0.0245], ["O", "4e", 0.3611, 0.2309, 0.0457]], "relaxed_in": "r²SCAN+U (U = 1 eV on V)", "starting_structure": "a calculated one from the Alexandria database"}, "ground_state": {"method": "r²SCAN+U", "program": "dft", "energy_above_hull_meV_per_atom": 54, "magnetic_order": "ferromagnetic"}, "notes_on_the_results": {"notes": ["Every transition is moved up by 1.26 eV, which makes the least direct gap 2.75 eV, as in HSE06. The band gap in HSE06 is 2.52 eV, and without phonons nothing is absorbed between the two.", "The transition across r²SCAN+U's least direct gap, at a point near k = (0.37, 0.25, −0.68), is weak: its Kane energy 2|p|²/m is 0.15 eV, as a mean over polarisations. The first transition at that point whose mean Kane energy is 1 eV or more lies 2.83 eV higher.", "Some polarisation reaches 1 per μm at 2.75 eV, and at 2.84 eV all of them do, a spread of 0.09 eV. The first polarisation lies along b and the last at 28° from c, 90° apart.", "Up to 10 eV, the mean ε₂, smoothed by 0.1 eV, has peaks of 1.8 at 3.0 eV and 9.0 at 7.6 eV.", "The mean index rises by 0.1481 from 656 to 486 nm, for an Abbe number of 10.5, which doesn't count, since the crystal absorbs at or near those wavelengths.", "Sunlight (AM1.5G) offers 6.0 mA/cm² above the band gap of 2.52 eV, of which a film 500 nm thick on a mirror, with no reflection at its front, absorbs 3.3 by direct transitions. With only the radiative loss of a perfect absorber with that gap, a film's efficiency would be 6.6%."]}, "run_times": {"this_property": ["HSE06 single point with band energies (20 atoms, 36 k-points, bands at 9 k-points, spin-polarised): 51 s on 16 vCPUs (AMD EPYC).", "r²SCAN+U single point with independent-particle optics (20 atoms, 192 k-points, 155 bands, k·p interpolation between the k-points, spin-polarised): 65 s on 16 vCPUs (AMD EPYC).", "r²SCAN+U single point with independent-particle optics (20 atoms, 192 k-points, 1 k-point for the optics, 36 empty bands, spin-polarised): 53 s on 16 vCPUs (AMD EPYC).", "Together these used 45 vCPU-minutes."]}}